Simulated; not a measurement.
{"formula": "NaVSe2F2", "space_group": "P2_1", "property": "electric field gradients and quadrupole couplings", "method": {"name": "r²SCAN", "program": "dft", "known_error": "In our tests on 74 crystals, none a known magnet or with a U, 83 quadrupole couplings lay typically 10% from the measured ones, but small ones can be far off, and in four salts with nearly degenerate d orbitals Fe's Mössbauer splittings were mostly 1.6 to 3 times too large."}, "notes": ["The gradients are for atoms at rest. Vzz is the tensor's principal value of largest size. A coupling is the size of eQVzz/h, for the isotope's tabulated quadrupole moment Q (Stone, IAEA, INDC(NDS)-0833, 2021). A site's number counts its element's sites in the structure's order.", "The gradients are those of the magnetic state, whose order, uneven filling of the orbitals or slight distortion can give a site a gradient or an asymmetry that the structure's symmetry forbids. Where it makes a site's atoms differ, the largest is given. An NQR line leaves out the hyperfine field of that order, which would split it.", "The remaining notes are on the crystal's structure and ground state.", "Without a U, r²SCAN can turn an insulating oxide or halide with moments into a metal.", "r²SCAN can give a metal moments that are too large, or that the real one lacks, and can choose the wrong order."], "caution": "Some of these results are doubtful; see the notes after them.", "structure": {"cell": {"a": 6.287, "b": 4.91, "c": 8.627, "beta": 116.86}, "sites": [["Na", "2a", 0.028, 0, 0.1801], ["V", "2a", 0.4679, 0.8316, 0.8257], ["Se", "2a", 0.4798, 0.3305, 0.8657], ["Se", "2a", 0.4317, 0.8242, 0.512], ["F", "2a", 0.145, 0.8281, 0.7323], ["F", "2a", 0.1967, 0.3305, 0.0897]], "relaxed_in": "r²SCAN", "starting_structure": "a calculated one from the Open Quantum Materials Database"}, "values": {"sites": {"Na": {"Vzz_1e21_V_per_m2": -0.44, "asymmetry": 0.65, "Vzz_axis": "at 47° to its shortest bond (to F)", "isotope": "23Na", "quadrupole_coupling_size_MHz": 1.11, "highest_NQR_line_MHz": 0.593}, "V": {"Vzz_1e21_V_per_m2": -2.35, "asymmetry": 0.86, "isotope": "51V", "quadrupole_coupling_size_MHz": 2.95, "highest_NQR_line_MHz": 0.582}, "Se1": {"Vzz_1e21_V_per_m2": -10.6, "asymmetry": 0.04}, "Se2": {"Vzz_1e21_V_per_m2": 52.2, "asymmetry": 0.47}, "F1": {"Vzz_1e21_V_per_m2": 5.38, "asymmetry": 0.64}, "F2": {"Vzz_1e21_V_per_m2": 6.09, "asymmetry": 0.44}}}, "ground_state": {"method": "r²SCAN", "program": "dft", "energy_above_hull_meV_per_atom": 195, "magnetic_order": "antiferromagnetic"}, "notes_on_the_results": {"notes": ["At V, Se1, Se2, F1 and F2, a coarser mesh of k-points may change the gradient by up to a quarter, or by 0.04 × 10²¹ V/m² where it is small.", "Where the asymmetry is near 1, Vzz's sign and axis say little.", "The remaining notes are on the crystal's structure and ground state.", "The crystal's relaxation moved far from the starting structure."]}, "run_times": {"this_property": ["r²SCAN single point with electric field gradients, 2 runs (24 atoms, spin-polarised): 1.8 min (168 k-points) and 3.1 min (384 k-points) on 16 vCPUs (Intel Xeon)."]}}